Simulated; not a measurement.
{"step": "CH2NH* → CH2N* + H*", "face": "ScSi(010)", "about": "Part of a network of reactions for the thermal atomic layer deposition of ScSi on itself. The slab was cut from the crystal at rev-vdW-DF2's lattice (a = 3.975, b = 9.870, c = 3.658 Å), and is 7.6 Å thick, with its lowest 50% of atoms held and Sc and Si outermost. In rev-vdW-DF2 it had the lowest surface energy of 26 endings of 9 low-index faces that aren't polar, each in its smallest cell, at chemical potentials midway between those of the film's equilibria with its two neighbouring solids. In rev-vdW-DF2's tests of this slab with Cl, CO and an adatom, a finer k-mesh than the energies' moved an energy of adsorption by up to 0.01 eV (0.6%), a wider cell (where the site was the same) by 0.007 eV (0.3%), and more held layers by 0.02 eV (1.1%), where the percentages are of those energies' mean size. Its low work function can bring the program's warning of density in the vacuum, but 7.5 Å more vacuum moved the energies of HN(CH₃)₂, CH₃ and Br by at most 0.001 eV (0.1% of their binding).", "method": "Plane-wave PAW DFT in our DFT code. rev-vdW-DF2 made the structures and vibrations, from starts that learned potentials proposed, and r²SCAN+rVV10, optB88-vdW and RPBE are single points on those structures. optB88-vdW is close kin to rev-vdW-DF2, so their agreement shows little, and RPBE has no dispersion, so it binds large fragments too weakly. A star marks what is adsorbed. Each fragment is alone in its cell on a clean face, where a film that grows is crowded and rough. Energies are electronic, with no zero-point energy unless they say so. The slab is Sc32Si32, with its lowest 32 atoms held, in a cell of 1.16 nm² by 25 Å, with a dipole correction. Its k-mesh is 2×2 shifted for structures and 3×3 for energies, which are extrapolated from a Gaussian smearing of 0.2 eV. Each energy had a search for lower electronic states. rev-vdW-DF2's also tested for a magnet, and the other methods have spin only where it found one. Wavenumbers are with the slab held still, so by the reduced mass the stretch of a bond to one of its atoms is too low, by up to about half where that atom is much the lighter. Reactants and products are each at their lowest found, and apart, from runs that aren't among those timed here. Free molecules and solids were relaxed in rev-vdW-DF2 too, in cells and meshes of their own, and each method has one cutoff for them and the slab. Atoms count as bonded within 1.22 times the sum of their covalent radii plus 0.1 Å, and hollows of different stacking aren't told apart.", "search": "The learned potential PET-MAD began 18 scans and 40 guesses with the bonds half made, and refined the lowest, which it also tried at 24 other places. Another learned potential climbed from 32 copies of the lowest tops. DFT tried 2 of the lowest paths, and a lower one may exist. Moves between sites and conformers are taken to be faster than the step. One calculator jumped between all these structures, which is the likely cause of any warning on its trajectory's energy.", "known_errors": ["Against 15 barriers of small molecules on Ru, Rh, Ir and NiAl, derived from measurements (three are those of functionals that match molecular beams, one of them RPBE), the mean absolute error was 0.41 eV (46% of the mean size) in rev-vdW-DF2, 0.50 (55%) in r²SCAN+rVV10, 0.35 (39%) in optB88-vdW and 0.16 (18%) in RPBE. On average rev-vdW-DF2 put the 7 from the gas 0.56 eV (77%) too low, the 5 splittings on the surface 0.29 eV (31%) too low and the 3 recombinations 0.28 eV (22%) too high. In rev-vdW-DF2, 29 differences between them of over 0.2 eV (0.87 on average) were 58% off, and 86% had the right sign. So rev-vdW-DF2 missed our pass mark (0.2 eV and 25%, with differences under 50% off and 85% right in sign). RPBE met it. Trends between faces are barely tested. No measured case had a halogen, a precursor or a large ligand, or was on Mo or a silicide.", "A random 162 steps were searched again on PET-MAD alone, about three times as hard and from another seed. In rev-vdW-DF2 its top was over 0.1 eV lower (about 14% of a typical barrier) in 24, and that much higher in 11. Only 10 of the lower ones were converged saddles that lead to the products, and those were at most 0.5 eV lower.", "As a test of the program alone, VASP made r²SCAN+rVV10 single points on the same structures for 1099 steps of smaller fragments without spin. Its barriers differed from our DFT code's by a mean 0.004 eV (0.6% of their mean size), and by at most 0.03."], "outcome": "The top is a saddle that was converged on DFT's forces, with a negative curvature along its mode. DFT relaxations from its two sides gave the structures before and after it. Those could stop at 0.05 eV/Å, so either may be a shelf and no true minimum.", "top_above_the_reactants_eV": {"rev-vdW-DF2": 1.05, "r²SCAN+rVV10": 1.18, "optB88-vdW": 1.07, "RPBE": 1.15, "range": "0.13 eV, 12% of their mean size (0.13 eV without RPBE)"}, "top_above_the_free_molecule_eV": {"rev-vdW-DF2": -0.69, "r²SCAN+rVV10": -0.7, "optB88-vdW": -0.73, "RPBE": 0.0, "range": "0.73 eV, 138% of their mean size (0.04 eV without RPBE)", "signs": "too near zero to tell"}, "reaction_energy_eV": {"rev-vdW-DF2": -0.18, "r²SCAN+rVV10": -0.15, "optB88-vdW": -0.24, "RPBE": -0.16, "range": "0.09 eV, 49% of their mean size (0.09 eV without RPBE)", "signs": "agree"}, "rates": {"about": "By transition-state theory, at kT/h over the highest in free energy of the top and the two sides, with no tunnelling, diffusion or count of equivalent paths. Where two fragments meet, a constant is per site, and is to be multiplied by both coverages. The adsorbate's atoms vibrate harmonically on a rigid slab, with imaginary modes and those under 50 cm⁻¹ raised to that, which understates the entropy of what is loosely bound.", "°C": [200, 300, 400], "forward": {"rev-vdW-DF2_zero_point_change_to_the_top_eV": -0.16, "rev-vdW-DF2_prefactor_over_the_top_at_300_°C_per_s": "8.3e+12", "log10_rate_constant_per_s": {"rev-vdW-DF2": [3.3, 5.0, 6.3], "r²SCAN+rVV10": [2.0, 3.9, 5.3], "optB88-vdW": [3.1, 4.9, 6.1], "RPBE": [2.3, 4.2, 5.6], "range": [1.3, 1.1, 1.0], "range_without_RPBE": [1.3, 1.1, 1.0]}}, "backward": {"rev-vdW-DF2_zero_point_change_to_the_top_eV": -0.03, "rev-vdW-DF2_prefactor_over_the_top_at_300_°C_per_s": "6.3e+12", "log10_rate_constant_per_s": {"rev-vdW-DF2": [0.0, 2.2, 3.8], "r²SCAN+rVV10": [-1.0, 1.4, 3.1], "optB88-vdW": [-0.8, 1.6, 3.3], "RPBE": [-0.8, 1.6, 3.3], "range": [1.0, 0.8, 0.7], "range_without_RPBE": [1.0, 0.8, 0.7]}}, "from_the_gas": {"about": "Of an ideal gas that is trapped at every collision, and then either leaves or takes this step, on 15 sites a nm².", "collisions_per_site_and_s_at_10_Pa": [15000.0, 14000.0, 13000.0], "log10_chance_per_collision": {"rev-vdW-DF2": [0.0, 0.0, 0.0], "r²SCAN+rVV10": [0.0, 0.0, 0.0], "optB88-vdW": [0.0, 0.0, 0.0], "RPBE": [-2.4, -2.6, -2.7], "range": [2.4, 2.6, 2.7], "range_without_RPBE": [0.0, 0.0, 0.0]}}}, "in_rev-vdW-DF2": {"apart": {"CH2NH*": "C to 2 Sc; N to 1 Sc", "CH2N*": "C to 1 Sc; H to 1 Sc; N to 2 Sc", "H*": "H to 2 Sc"}, "along_the_path": {"before": {"eV_against_the_top_on_the_structures_mesh": -1.04, "parting_N4–H5_Å": 1.03, "bonded": "C to 1 Sc; N to 2 Sc"}, "top": {"eV_against_the_top_on_the_structures_mesh": 0.0, "parting_N4–H5_Å": 1.55, "bonded": "C to 1 Sc; H to 1 Sc (×2); N to 2 Sc"}, "after": {"eV_against_the_top_on_the_structures_mesh": -0.78, "parting_N4–H5_Å": 2.87, "bonded": "C to 1 Sc; H to 1 Sc; N to 2 Sc; H to 2 Sc"}}, "at_the_top": {"bonds_to_the_slab_Å": {"C1–Sc(s)": [2.35], "H2–Sc(s)": [2.17], "N4–Sc(s)": [2.03, 2.39], "H5–Sc(s)": [1.93]}, "own_bonds_Å": {"C1–H2": 1.14, "C1–H3": 1.1, "C1–N4": 1.31}, "bader_charge_e": -1.22, "bader_charges_e": {"C1": 0.31, "H2": -0.08, "H3": 0.02, "N4": -1.24, "H5": -0.23}, "work_function_eV": {"clean": 2.93, "with_it": 3.29}, "d_band_centre_of_the_bonded_atoms_when_clean_eV": 1.38, "largest_move_of_a_slab_atom_Å": 0.32, "wavenumbers_cm-1": "992i 87 228 285 344 422 467 550 789 1090 1304 1361 1493 2494 2978", "structure_Å": "C1 0.00 0.00 2.41; H2 0.06 -1.09 2.07; H3 -0.18 0.08 3.50; N4 0.61 0.93 1.71; H5 2.10 0.67 1.40; Sc(s) -0.79 -0.33 0.23; Sc(s) 1.42 2.05 0.22"}}, "notes": ["No barrier was sought between the gas and its adsorbed state."], "run_times": ["a search for a fragment's poses with the learned potential PET-MAD (69 atoms): 149 s on 16 vCPUs (AMD EPYC).", "a search for a step's saddles with the learned potential PET-MAD (69 atoms): 700 s on 16 vCPUs (Intel Xeon).", "rev-vdW-DF2 search for a saddle and its ends in our DFT code, with the learned potential PET-MAD choosing the steps (69 atoms): 1,393 s on 16 vCPUs (Intel Xeon).", "rev-vdW-DF2 relaxation of a slab in our DFT code (64 atoms): 66 s on 16 vCPUs (Intel Xeon).", "rev-vdW-DF2 single point on a slab in our DFT code, with a search for lower electronic states, 3 runs (64 to 69 atoms): 26 to 280 s each on 16 vCPUs (AMD EPYC, Intel Xeon).", "r²SCAN+rVV10 single point on a slab in our DFT code, with a search for lower electronic states, 2 runs (64 to 69 atoms): 99 to 186 s each on 16 vCPUs (AMD EPYC, Intel Xeon).", "optB88-vdW single point on a slab in our DFT code, with a search for lower electronic states, 2 runs (64 to 69 atoms): 34 to 80 s each on 16 vCPUs (AMD EPYC, Intel Xeon).", "RPBE single point on a slab in our DFT code, with a search for lower electronic states, 2 runs (64 to 69 atoms): 48 to 125 s each on 16 vCPUs (Intel Xeon).", "searches for saddles and their ends with a learned potential, and not DFT (69 atoms): 23 s on one shared H100.", "rev-vdW-DF2 force constants of an adsorbate by finite differences in our DFT code (69 atoms): 364 s on 16 vCPUs (AMD EPYC)."]}